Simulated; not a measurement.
{"formula": "C14H28N12O10", "space_group": "P-1", "property": "spin–orbit splittings at the band edges", "method": {"name": "r²SCAN with spin–orbit coupling", "program": "dft", "known_error": "In our tests on 11 semiconductors with no atom heavier than tellurium, r²SCAN's split-off energies were typically 5% under the measured ones (in Carrier and Wei, arXiv:cond-mat/0403409), while its gaps are usually too narrow, and its spin splittings have had only one test against measurement (Sakano et al., arXiv:1205.3005)."}, "notes": ["The bands, and so the gap, were made self-consistent with spin–orbit coupling, with no atom moved.", "The crystal has an inversion, which with time reversal keeps every level twofold, so no band's spins are split.", "Coordinates of k are in the reciprocal axes of the conventional cell.", "The remaining notes are on the crystal's structure and ground state.", "In a crystal of molecules, the gap in r²SCAN+rVV10 was typically 35 to 45% narrower than by G₀W₀ in our tests."], "values": {"r²SCAN_gap_without_the_coupling_eV": 4.73, "r²SCAN_gap_with_the_coupling_eV": 4.73, "valence_top_at": "near k = (0.2, −0.31, 0.04)", "conduction_bottom_at": "Γ", "valence_spin_splitting_meV": 0, "valence_spin_splitting_coefficient_α_eV_Å": 0, "conduction_spin_splitting_meV": 0, "conduction_spin_splitting_coefficient_α_eV_Å": 0}, "structure": {"cell": {"a": 6.912, "b": 7.775, "c": 9.535, "alpha": 88.04, "beta": 84.09, "gamma": 91.72}, "sites": [["C", "2i", 0.0564, 0.3989, 0.3156], ["C", "2i", 0.0651, 0.0545, 0.7056], ["C", "2i", 0.0862, 0.4583, 0.4605], ["C", "2i", 0.2593, 0.0591, 0.8944], ["C", "2i", 0.2748, 0.643, 0.035], ["C", "2i", 0.3547, 0.9212, 0.6938], ["C", "2i", 0.4194, 0.5289, 0.9574], ["H", "2i", 0.0003, 0.185, 0.8937], ["H", "2i", 0.1046, 0.5986, 0.8388], ["H", "2i", 0.1302, 0.3457, 0.5194], ["H", "2i", 0.1316, 0.9301, 0.4413], ["H", "2i", 0.1914, 0.8297, 0.2775], ["H", "2i", 0.2147, 0.5461, 0.4464], ["H", "2i", 0.1824, 0.1843, 0.0762], ["H", "2i", 0.3386, 0.4181, 0.9228], ["H", "2i", 0.3606, 0.4227, 0.6574], ["H", "2i", 0.3987, 0.0762, 0.0739], ["H", "2i", 0.3917, 0.2057, 0.3317], ["H", "2i", 0.4731, 0.7871, 0.5246], ["H", "2i", 0.4807, 0.6003, 0.8612], ["H", "2i", 0.475, 0.6664, 0.2708], ["O", "2i", 0.0989, 0.5471, 0.7389], ["O", "2i", 0.1211, 0.6776, 0.9774], ["O", "2i", 0.1738, 0.3062, 0.2521], ["O", "2i", 0.3092, 0.7011, 0.151], ["O", "2i", 0.4559, 0.3349, 0.6443], ["N", "2i", 0.0966, 0.1077, 0.8365], ["N", "2i", 0.0989, 0.8994, 0.3426], ["N", "2i", 0.1933, 0.9605, 0.6317], ["N", "2i", 0.2791, 0.1076, 0.0236], ["N", "2i", 0.3915, 0.9662, 0.8243], ["N", "2i", 0.4878, 0.8292, 0.6227]], "relaxed_in": "r²SCAN+rVV10", "starting_structure": "a measured one from the Crystallography Open Database"}, "ground_state": {"method": "r²SCAN+rVV10", "program": "dft", "energy_above_hull_meV_per_atom": 69, "magnetic_order": "none"}, "notes_on_the_results": {"notes": ["Without the coupling, neither edge is a threefold level that lies clear of the other bands, so no split-off energy is given.", "The remaining notes are on the crystal's structure and ground state.", "Its volume ends 8% smaller than in the measured structure from which it began. The calculation leaves out thermal and zero-point expansion."]}, "run_times": {"this_property": ["r²SCAN single point, 2 runs (64 atoms): 12 s (24 k-points) and 28 s (80 k-points) on 16 vCPUs (Intel Xeon).", "r²SCAN single point with band energies, 2 runs (64 atoms, 24 k-points): 7 s (bands at 22 k-points) and 44 s (bands at 107 k-points) on 16 vCPUs.", "r²SCAN+SOC single point with band energies (64 atoms, 24 k-points, with a search for the band edges over many further k-points): 19 s on 16 vCPUs (AMD EPYC).", "Together these used 29 vCPU-minutes."]}}